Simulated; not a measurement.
{"formula": "C14H8Cd3N10S6", "space_group": "P-1", "property": "band gap", "method": {"name": "HSE06, without phonons or spin–orbit coupling, but for the values that name the coupling", "program": "dft", "known_error": "In our tests on 150 semiconductors to which it gave 1 to 4 eV, HSE06 missed the measured gap by 0.3 eV on average, and was up to about 1 eV too narrow in ionic ones."}, "notes": ["HSE06's band edges were sought on its k-mesh, at points where the ground state's bands lie at or near their edges, and where its own levels pointed to a narrower gap. So a place that symmetry doesn't fix is usually taken from those bands, and is only rough.", "Coordinates of k are in the reciprocal axes of the conventional cell."], "values": {"band_gap_eV": 3.68, "gap_type": "indirect, but nearly direct", "valence_top_at": "near k = (−0.5, 0.13, 0.17)", "conduction_bottom_at": "zone-boundary point k = (0.5, −0.5, 0)", "least_direct_gap_eV": 3.7, "least_direct_gap_at": "near k = (−0.5, 0.13, 0.17)", "band_gap_with_spin_orbit_eV": 3.68}, "structure": {"cell": {"a": 6.784, "b": 9.188, "c": 10.599, "alpha": 107.84, "beta": 91.27, "gamma": 104.22}, "sites": [["Cd", "1a", 0, 0, 0], ["Cd", "1e", 0.5, 0.5, 0], ["Cd", "1f", 0.5, 0, 0.5], ["C", "2i", 0.1277, 0.2928, 0.2889], ["C", "2i", 0.2127, 0.3683, 0.4198], ["C", "2i", 0.2471, 0.6643, 0.2517], ["C", "2i", 0.2642, 0.0863, 0.2784], ["C", "2i", 0.2621, 0.1377, 0.7741], ["C", "2i", 0.3074, 0.7693, 0.8991], ["C", "2i", 0.3213, 0.2897, 0.4752], ["N", "2i", 0.1525, 0.1514, 0.2187], ["N", "2i", 0.258, 0.882, 0.9607], ["N", "2i", 0.3006, 0.6025, 0.1493], ["N", "2i", 0.3268, 0.0632, 0.6824], ["N", "2i", 0.3473, 0.1493, 0.4043], ["H", "2i", 0.0378, 0.3454, 0.2387], ["H", "2i", 0.193, 0.4828, 0.4764], ["H", "2i", 0.2885, 0.9736, 0.2201], ["H", "2i", 0.3887, 0.338, 0.5782], ["S", "2i", 0.1662, 0.2415, 0.9002], ["S", "2i", 0.1685, 0.7476, 0.3935], ["S", "2i", 0.3728, 0.6129, 0.8095]], "relaxed_in": "r²SCAN+rVV10", "starting_structure": "a measured one from the Crystallography Open Database"}, "ground_state": {"method": "r²SCAN+rVV10", "program": "dft", "energy_above_hull_meV_per_atom": 264, "band_gap_eV": 2.79, "magnetic_order": "none"}, "notes_on_the_results": {"notes": ["At their nearest, the two edges' k-points lie 0.26 Å⁻¹ apart.", "Spin–orbit coupling doesn't change the gap in r²SCAN on this structure, and so is taken not to change HSE06's."]}, "run_times": {"this_property": ["HSE06 single point with band energies (41 atoms, 18 k-points, bands at 7 k-points): 41 s on 32 vCPUs (AMD EPYC).", "r²SCAN single point, 2 runs (41 atoms): 14 s (24 k-points) and 31 s (72 k-points) on 16 vCPUs (AMD EPYC).", "r²SCAN single point with band energies, 3 runs (41 atoms, 24 k-points): from 15 s (bands at 30 k-points) to 49 s (bands at 86 k-points) on 16 vCPUs (AMD EPYC), summing to 86 s.", "r²SCAN+SOC single point with band energies (41 atoms, 24 k-points, with a search for the band edges over many further k-points): 41 s on 16 vCPUs (AMD EPYC).", "Together these used 68 vCPU-minutes.", "Of these, the runs added for a study of the band edges with spin–orbit coupling (methods run: r²SCAN, r²SCAN+SOC) used 46 vCPU-minutes.", "A calculation may also rest on runs that weren't added for it."]}}